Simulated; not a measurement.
{"formula": "CaRuGe2", "space_group": "P2_1/m", "property": "optical response and colour of a metal", "method": {"name": "r²SCAN", "program": "dft", "known_error": "In our tests on 21 metals, its reflectance near 633 nm missed the measured one by 4 percentage points in the median, but by 19 to 28 in copper, TiN and AuAl₂, and in an earlier test by 38 in VN."}, "notes": ["The spectrum is that of independent particles, without local fields or spin–orbit coupling. The free electrons' damping isn't calculated, but taken as 0.1 eV. The transitions between bands are smeared by 0.1 eV, and their lifetimes, which would smooth peaks and dips, are left out.", "A reflectance is a flat surface's at normal incidence, and the colour is that of its mirror reflection in daylight. They and ε are means over polarisations. The film is free-standing and has that mean ε, and the sunlight is AM1.5G. The sphere is far smaller than the wavelength, and a value for a range is a mean over photon energy. The dip is the lowest clear local minimum from 390 to 750 nm, and its place is only rough.", "The lowest plasmon is taken as the first energy at which ε₁ rises through zero with an ε₂ under 2, or under 5 if that zero is sharp. The strongest peak of energy loss can lie far higher. Over 8 eV ε₁ often grazes zero, so the plasmon can be many eV wide, and another zero could have counted. Its energy hasn't been tested against measurement."], "values": {"unscreened_plasma_energy_of_free_electrons_eV": 3.7, "least_unscreened_plasma_energy_over_polarisations_eV": 2.92, "polarisation_of_plasmon_and_onset": "in the direction in which the crystal conducts best", "lowest_plasmon_eV": 16.21, "interband_onset_eV": null, "reflectance_percent": {"450 nm": 47, "550 nm": 45, "633 nm": 45, "650 nm": 46}, "permittivity_at_633_nm": {"ε1": 2.1, "ε2": 14}, "dip_in_reflectance": {"wavelength_nm": 600, "reflectance_percent": 42}, "interband_ε2": {"0.5 eV": 41, "0.75 eV": 29, "1 eV": 21, "1.25 eV": 16, "1.5 eV": 15, "2 eV": 13, "3 eV": 11, "5 eV": 7.6}, "colour_CIELAB": {"L*": 72, "a*": -1, "b*": -2, "C*": 2}, "sunlight_absorbed_by_an_opaque_piece_percent": 50, "daylight_through_a_10_nm_film_percent": 31, "width_of_hyperbolic_range_eV": 0.0, "absorption_of_a_small_sphere_in_water_um2_per_um3": {"400 to 700 nm": 17, "700 to 1350 nm": 7.9}, "mean_interband_ε2_from_800_to_2500_nm": 23}, "structure": {"cell": {"a": 4.625, "b": 4.142, "c": 8.46, "beta": 102.54}, "sites": [["Ca", "2e", 0.083, 0.25, 0.2016], ["Ru", "2e", 0.3781, 0.25, 0.6146], ["Ge", "2e", 0.4645, 0.25, 0.9062], ["Ge", "2e", 0.8242, 0.25, 0.5128]], "relaxed_in": "r²SCAN", "starting_structure": "a calculated one from the Alexandria database"}, "ground_state": {"method": "r²SCAN", "program": "dft", "energy_above_hull_meV_per_atom": 30, "magnetic_order": "none"}, "notes_on_the_results": {"notes": ["The free electrons' plasma energy is 3.70 eV (4.2 along b, 3.9 nearly perpendicular to the bc plane and 2.9 at 7° from c). The plasmon is given for light polarised in the direction in which the crystal conducts best. That polarisation's ε₁ first rises through zero at 1.24 eV, but with an ε₂ of 19 that is too damped to count as a plasmon. The lowest zero that is sharp, or has little loss, is the plasmon at 16.21 eV.", "For light polarised in the direction in which the crystal conducts best, the ε₂ of the transitions between bands is already over 1 at 0.3 eV, the lowest energy that is looked at, so no onset is given. A clear window, in which it stays under 1 just above the plasmon, is looked for only where the plasmon lies under 5 eV.", "At 633 nm, by axis, ε is 0.12 + 15i at 32° from a, 2.1 + 12i at 44° from c and 3.9 + 15i along b. Depending on the polarisation, the reflectance runs from 38 to 51%, a contrast of 13 points.", "The absorption of a small sphere of it in water has no strong, clear peak between 0.5 and 5 eV, but rises to 58 μm² per μm³ by 5 eV. The sphere's plasmon needs ε₁ near −3.5 and a small ε₂.", "From 2.25 eV to 6.72 eV, ε₁ is negative for one polarisation and positive for another, and that is the widest of several such stretches. But to count as hyperbolic it has to be larger in size than ε₂ in both, and no such range is 0.05 eV wide. Within that stretch it comes nearest at 2.82 eV, where ε is −3.7 + 11i at 3° from c and 3.8 + 12i nearly perpendicular to the bc plane."]}, "run_times": {"this_property": ["r²SCAN single point with independent-particle optics (8 atoms, 420 k-points, 105-point k-mesh for the optics, 122 bands, k·p interpolation between the k-points): 82 s on 4 vCPUs (AMD EPYC)."]}}